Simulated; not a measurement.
{"formula": "YFeO3", "space_group": "Pnma", "property": "magnetic ground state among collinear orders", "method": {"name": "r²SCAN+U (U = 2.5 eV on Fe)", "program": "dft", "known_error": "On oxides and halides with a U in our tests, it told rightly whether a magnet has a net moment or is an antiferromagnet in 158 of 184, missed measured ordered moments by 0.3 μB on average, and gave an order to 10 of 11 that really have none."}, "notes": ["The moments are spins alone, and a site's is that within a sphere whose radius is about 0.4 of its atom's shortest bond.", "In our tests on oxides, the gap in r²SCAN with a U missed measured ones by 0.5 eV on average, and was about as often too wide as too narrow."], "caution": "Some of these results are doubtful; see the notes after them.", "values": {"magnetic_order": "antiferromagnetic", "kind_of_order_is_decided_in_this_method": true, "net_moment_μB_per_formula_unit": 0.0, "site_moments_μB": {"Fe": [3.94, -3.94]}, "list_of_orders": [{"order": "the ground state's order (spins opposed in all of the Fe–Fe pairs at 3.82 Å, all at 3.86 Å and none at 5.30 Å)", "energy_meV_per_magnetic_atom": -201}, {"order": "spins opposed in half of the Fe–Fe pairs at 3.82 Å, all at 3.86 Å and none at 5.30 Å", "energy_meV_per_magnetic_atom": -172}, {"order": "spins opposed in none of the Fe–Fe pairs at 3.82 Å, all at 3.86 Å and none at 5.30 Å", "energy_meV_per_magnetic_atom": -143}, {"order": "spins opposed in all of the Fe–Fe pairs at 3.82 Å, half at 3.86 Å and none at 5.30 Å", "energy_meV_per_magnetic_atom": -138}, {"order": "parallel spins", "energy_meV_per_magnetic_atom": 0}]}, "structure": {"cell": {"a": 5.601, "b": 7.629, "c": 5.285}, "sites": [["Y", "4c", 0.0687, 0.25, 0.4811], ["Fe", "4a", 0, 0, 0], ["O", "4c", 0.459, 0.25, 0.6127], ["O", "8d", 0.1958, 0.558, 0.6929]], "relaxed_in": "r²SCAN+U (U = 2.5 eV on Fe)", "starting_structure": "a measured one from the Crystallography Open Database"}, "measured": ["The measured magnetic order is antiferromagnetic, in a G-type pattern with slight canting (quoted by Hahn et al., arXiv:1309.3683, 2013).", "A real order can be non-collinear, or repeat over a longer distance than any of the few arrangements that are calculated."], "ground_state": {"method": "r²SCAN+U", "program": "dft", "energy_above_hull_meV_per_atom": 0}, "notes_on_the_results": {"notes": ["By their coarse meshes of k-points, the list's energies can be several meV off.", "Spins are opposed in all of the Fe–Fe pairs at 3.81 Å and in all at 3.85 Å. The spins form alternating (110) layers, 2.3 Å apart. The pairs that O bridges at over 140° are Fe–O–Fe at 3.81 Å (143°) and 3.85 Å (145°), all opposed.", "This is the lowest state found from 18 collinear starts. The list's distances and energies, per Fe, are from rougher runs with fewer k-points, on the structure relaxed from parallel spins. With the two compared states relaxed and with the full k-points, this state lies 206 meV per Fe below parallel spins. The list leaves out further states, from −137 up."]}}